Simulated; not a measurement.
{"formula": "Ba4Au3S", "space_group": "Pm", "property": "Bader charges", "method": {"name": "r²SCAN, with Bader's analysis of the density", "program": "our DFT code", "known_error": "In our tests on over 100 crystals, our DFT code's and VASP's mean charges of an element differed by 0.01 e in the median, and by about 0.3 e at most, in perchlorates, where our DFT code's match a calculation with all the electrons."}, "notes": ["Sites are numbered by element in the order of the structure's list, and are given only where an element's atoms differ by 0.05 e or more.", "A Bader charge is not an oxidation state: in a salt it's usually smaller, and in an alloy it also counts how the atoms share the space.", "Our own script averages the atoms' charges, and gives any maximum of the density on a bond between two like atoms of a non-metal or metalloid to those atoms.", "Electrons between the atoms, as in an electride, count as an atom's unless the density has a maximum there.", "The values leave out spin–orbit coupling."], "values": {"mean_charges_e": {"Ba": 1.28, "Au": -1.21, "S": -1.49}, "charges_of_unlike_sites_e": {"Ba1": 1.34, "Ba2": 1.29, "Ba3": 1.17, "Ba4": 1.33, "Au1": -1.29, "Au2": -1.21, "Au3": -1.14}, "mean_basin_volumes_Å3": {"Ba": 29.8, "Au": 39.2, "S": 37.2}}, "structure": {"cell": {"a": 6.501, "b": 4.786, "c": 8.964, "beta": 100.74}, "sites": [["Ba", "1a", 0, 0, 0], ["Ba", "1a", 0.0995, 0, 0.4819], ["Ba", "1b", 0.459, 0.5, 0.8047], ["Ba", "1b", 0.5737, 0.5, 0.3156], ["Au", "1a", 0.5146, 0, 0.0578], ["Au", "1a", 0.6427, 0, 0.6091], ["Au", "1b", 0.9222, 0.5, 0.7003], ["S", "1b", 0.0602, 0.5, 0.2525]], "relaxed_in": "r²SCAN", "starting_structure": "a calculated one from the Open Quantum Materials Database"}, "ground_state": {"method": "r²SCAN", "program": "our DFT code", "energy_above_hull_meV_per_atom": 94, "magnetic_order": "none"}, "notes_on_the_results": {"notes": ["The remaining notes are on the crystal's structure and ground state.", "Spin–orbit coupling takes the ground state's density of states at the Fermi level from 0.35 to 0.42 per eV per atom."]}, "run_times": {"this_property": ["Our DFT code, r²SCAN single point with Bader charges (8 atoms, 336 k-points): 21 s on 16 vCPUs (Intel Xeon)."]}}